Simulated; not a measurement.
{"formula": "LaAuGaAl2", "space_group": "Imm2", "property": "electric field gradients and quadrupole couplings", "method": {"name": "r²SCAN", "program": "dft", "known_error": "These runs use's own PAW data, which differ from the ground state's."}, "notes": ["The gradients are for atoms at rest. Vzz is the tensor's principal value of largest size. A coupling is the size of eQVzz/h, for the isotope's tabulated quadrupole moment Q (Stone, IAEA, INDC(NDS)-0833, 2021). A site's number counts its element's sites in the structure's order.", "Spin–orbit coupling is left out, which can move the gradients at and beside Au. In our tests it moved some heavy elements' by next to nothing, and Bi's in Bi₂Se₃ by over half.", "At La, Ga, Al1 and Al2, a coarser mesh of k-points may change the gradient by up to a quarter, or by 0.04 × 10²¹ V/m² where it is small."], "caution": "Some of these results are doubtful; see the notes after them.", "structure": {"cell": {"a": 4.352, "b": 4.399, "c": 10.818}, "sites": [["La", "2a", 0, 0, 0], ["Au", "2a", 0, 0, 0.3648], ["Ga", "2b", 0, 0.5, 0.236], ["Al", "2a", 0, 0, 0.5951], ["Al", "2b", 0, 0.5, 0.7418]], "relaxed_in": "r²SCAN", "starting_structure": "a calculated one from the Alexandria database"}, "values": {"sites": {"La": {"Vzz_1e21_V_per_m2": 7.07, "asymmetry": 0.05, "isotope": "139La", "quadrupole_coupling_size_MHz": 35.2, "highest_NQR_line_MHz": 7.55}, "Au": {"Vzz_1e21_V_per_m2": -1.9, "asymmetry": 1.0, "isotope": "197Au", "quadrupole_coupling_size_MHz": 25.1, "highest_NQR_line_MHz": 14.5}, "Ga": {"Vzz_1e21_V_per_m2": -5.26, "asymmetry": 0.87, "isotope": "69Ga", "quadrupole_coupling_size_MHz": 21.7, "highest_NQR_line_MHz": 12.2}, "Al1": {"Vzz_1e21_V_per_m2": -0.86, "asymmetry": 0.87, "isotope": "27Al", "quadrupole_coupling_size_MHz": 3.03, "highest_NQR_line_MHz": 0.819}, "Al2": {"Vzz_1e21_V_per_m2": 2.42, "asymmetry": 0.91, "isotope": "27Al", "quadrupole_coupling_size_MHz": 8.56, "highest_NQR_line_MHz": 2.3}}}, "ground_state": {"method": "r²SCAN", "program": "dft", "energy_above_hull_meV_per_atom": 31, "magnetic_order": "none"}, "notes_on_the_results": {"notes": ["At Au, a coarser mesh of k-points changes the gradient by 22%.", "By Löwdin's projections in the DFT code, Au's d orbitals hold 9.52 electrons, and dxy + dx²−y² − (dxz + dyz)/2 − dz² is 0.00, with z along the axis of Vzz. These counts move charge from anions to cations, so they compare only between sites with like neighbours, and to about 0.03 electron. A positive imbalance makes Vzz more positive, but uneven p orbitals, which aren't counted, often outweigh it.", "The gradient at Au is less sure than the known error says. Those of linear gold(I) were 11 to 38% too small, and those of square-planar gold(III) up to 1.9 mm/s off, most of all where the measured one is near zero.", "Where the asymmetry is near 1, Vzz's sign and axis say little."]}, "run_times": {"this_property": ["r²SCAN single point with electric field gradients (5 atoms, 3,840 k-points): 64 s on 4 vCPUs (Intel Xeon).", "r²SCAN single point with electric field gradients on a coarser k-mesh as a check (5 atoms, 1,944 k-points): 28 s on 4 vCPUs (Intel Xeon).", "r²SCAN single point (5 atoms, 864 k-points): 26 s on 4 vCPUs (AMD EPYC).", "Together these used 7.9 vCPU-minutes."]}}